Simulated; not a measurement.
{"formula": "SrFeF4", "space_group": "C2/c", "property": "Bader charges", "method": {"name": "r²SCAN+U (U = 2.5 eV on Fe), with Bader's analysis of the density", "program": "our DFT code", "known_error": "In our tests on over 100 crystals, our DFT code's and VASP's mean charges of an element differed by 0.01 e in the median, and by about 0.3 e at most, in perchlorates, where our DFT code's match a calculation with all the electrons."}, "notes": ["A Bader charge is not an oxidation state: in a salt it's usually smaller, and in an alloy it also counts how the atoms share the space.", "Our own script averages the atoms' charges, and gives any maximum of the density on a bond between two like atoms of a non-metal or metalloid to those atoms.", "The remaining notes are on the crystal's structure and ground state.", "In our tests on five chlorides and bromides, the gap in r²SCAN with a U was up to 1.5 eV too narrow. We have tested no fluoride, whose gap may be several eV too narrow.", "r²SCAN+U can choose the wrong magnetic order, or give one to a crystal that really has none.", "With a U, an order of the d orbitals can distort a crystal far more than it really does."], "caution": "The crystal's structure or ground state is in some doubt; see the notes after the results.", "structure": {"cell": {"a": 7.277, "b": 11.537, "c": 5.376, "beta": 130.06}, "sites": [["Sr", "4e", 0, 0.1337, 0.25], ["Fe", "4e", 0, 0.5908, 0.25], ["F", "8f", 0.1381, 0.2926, 0.6337], ["F", "8f", 0.235, 0.472, 0.2185]], "relaxed_in": "r²SCAN+U (U = 2.5 eV on Fe)", "starting_structure": "a calculated one from the Alexandria database"}, "values": {"mean_charges_e": {"Sr": 1.73, "Fe": 1.59, "F": -0.83}, "mean_basin_volumes_Å3": {"Sr": 16.1, "Fe": 10.5, "F": 14.9}}, "ground_state": {"method": "r²SCAN+U", "program": "our DFT code", "energy_above_hull_meV_per_atom": 30, "magnetic_order": "ferromagnetic", "kind_of_order_is_decided_in_this_method": false}, "notes_on_the_results": {"notes": ["The remaining notes are on the crystal's structure and ground state.", "The crystal's relaxation began in space group I4_1/a with 12 atoms in the primitive cell, and didn't keep that symmetry.", "The magnetic order is undecided, since the lowest states are too close to rank with confidence.", "The gap depends on the order: in r²SCAN+U and on the same k-points, another state, with opposed spins and no net moment, has a gap that is 0.07 eV wider."]}, "run_times": {"this_property": ["Our DFT code, r²SCAN+U single point with Bader charges (12 atoms, 224 k-points, spin-polarised): 35 s on 16 vCPUs (AMD EPYC)."]}}